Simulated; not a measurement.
{"formula": "Ni3RhPt2", "space_group": "P4/mmm", "property": "optical response and colour of a metal", "method": {"name": "r²SCAN", "program": "dft", "known_error": "In our tests on 21 metals, its reflectance near 633 nm missed the measured one by 4 percentage points in the median, but by 19 to 28 in copper, TiN and AuAl₂, and in an earlier test by 38 in VN."}, "notes": ["The spectrum is that of independent particles, without local fields or spin–orbit coupling. The free electrons' damping isn't calculated, but taken as 0.1 eV. The transitions between bands are smeared by 0.1 eV, and their lifetimes, which would smooth peaks and dips, are left out.", "A reflectance is a flat surface's at normal incidence, and the colour is that of its mirror reflection in daylight. They and ε are means over polarisations. The film is free-standing and has that mean ε, and the sunlight is AM1.5G. The sphere is far smaller than the wavelength, and a value for a range is a mean over photon energy.", "These are the figures of the magnetic order that is given, and can change much with that order. The plasma energy and colour can be far off if the moments are false.", "The lowest plasmon is taken as the first energy at which ε₁ rises through zero with an ε₂ under 2, or under 5 if that zero is sharp. The strongest peak of energy loss can lie far higher. Over 8 eV ε₁ often grazes zero, so the plasmon can be many eV wide, and another zero could have counted. Its energy hasn't been tested against measurement.", "The remaining notes are on the crystal's structure and ground state.", "The magnetic orders were compared without spin–orbit coupling, which is strong on Rh, and can change which is lowest.", "r²SCAN can give a metal moments that are too large, or that the real one lacks, and can choose the wrong order."], "values": {"unscreened_plasma_energy_of_free_electrons_eV": 6.62, "least_unscreened_plasma_energy_over_polarisations_eV": 5.68, "polarisation_of_plasmon_and_onset": "across c", "lowest_plasmon_eV": 22.95, "interband_onset_eV": null, "reflectance_percent": {"450 nm": 67, "550 nm": 70, "633 nm": 72, "650 nm": 73}, "permittivity_at_633_nm": {"ε1": -18, "ε2": 26}, "interband_ε2": {"0.5 eV": 103, "0.75 eV": 52, "1 eV": 43, "1.25 eV": 36, "1.5 eV": 34, "2 eV": 24, "3 eV": 13, "5 eV": 5.0}, "plasmonic_quality_−ε1/ε2_at_633_nm": 0.7, "colour_CIELAB": {"L*": 87, "a*": 1, "b*": 3, "C*": 3}, "sunlight_absorbed_by_an_opaque_piece_percent": 26, "daylight_through_a_10_nm_film_percent": 17, "width_of_hyperbolic_range_eV": 0.0, "absorption_of_a_small_sphere_in_water_um2_per_um3": {"400 to 700 nm": 12, "700 to 1350 nm": 3.0}, "mean_interband_ε2_from_800_to_2500_nm": 48}, "structure": {"cell": {"a": 2.682, "c": 10.769}, "sites": [["Ni", "1a", 0, 0, 0], ["Ni", "2g", 0, 0, 0.3375], ["Rh", "1d", 0.5, 0.5, 0.5], ["Pt", "2h", 0.5, 0.5, 0.1669]], "relaxed_in": "r²SCAN", "starting_structure": "a calculated one from the Alexandria database"}, "ground_state": {"method": "r²SCAN", "program": "dft", "energy_above_hull_meV_per_atom": 21, "magnetic_order": "ferromagnetic"}, "notes_on_the_results": {"notes": ["The free electrons' plasma energy is 6.62 eV (7.0 across c and 5.7 along c). The plasmon is given for light polarised across c, where the crystal conducts best. That polarisation's ε₁ first rises through zero at 8.00 eV, but with an ε₂ of 3.0 that is too damped to count as a plasmon. With such a loss a zero counts only if its width is under a fifth of its energy, and this one's width is more than that energy. The lowest zero that is sharp, or has little loss, is the plasmon at 22.95 eV.", "For light polarised across c, the ε₂ of the transitions between bands is already over 1 at 0.3 eV, the lowest energy that is looked at, so no onset is given. A clear window, in which it stays under 1 just above the plasmon, is looked for only where the plasmon lies under 5 eV.", "The absorption of a small sphere of it in water has no strong, clear peak between 0.5 and 5 eV, but rises to 105 μm² per μm³ by 5 eV. The sphere's plasmon needs ε₁ near −3.5 and a small ε₂.", "From 7.45 eV to 8 eV, the highest that is looked at, ε₁ is negative for one polarisation and positive for another. But to count as hyperbolic it has to be larger in size than ε₂ in both, and no such range is 0.05 eV wide. Within that stretch it comes nearest at 7.65 eV, where ε is −0.31 + 3.0i across c and 0.32 + 3.0i along c."]}, "run_times": {"this_property": ["r²SCAN single point with independent-particle optics (6 atoms, 1,176 k-points, 588-point k-mesh for the optics, 115 bands, k·p interpolation between the k-points, spin-polarised): 98 s on 4 vCPUs (AMD EPYC)."]}}